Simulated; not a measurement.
{"formula": "WMoSe4", "space_group": "P-6m2", "property": "orbital make-up of the electronic states", "method": {"name": "r²SCAN+rVV10, with Löwdin's projections of the states", "program": "our DFT code", "known_error": "In our tests on 61 crystals, our DFT code and VASP agreed within 0.05 eV on a centre and 1 point on a share nine times in ten, but another choice of orbitals often changes a share by 10 to 60% of itself, and typically moves a centre by 0.1 eV, or by 0.3 for an early metal's d and 0.7 for a metal's p."}, "notes": ["Our DFT code projects the states on free atoms' orbitals, made orthogonal by Löwdin's method, and our own script averages over energy, so counts and shares are approximate.", "A shell's centre is the mean energy of the middle 80% of its filled states, over all its element's atoms, and its marks are the means around their 10% and 90% points. Its count includes its share of the bonds, so a formally empty shell has one too.", "Energies are from the valence-band top, and states are counted down to −17 eV. A shell may have gaps between its marks, so its centre is a mean and needn't be a level. Weight in a distant band can pull a mark far out, and the centre too.", "The shares of the highest filled and the lowest empty state are means over any states that are degenerate with them. Those within 0.3 eV can differ, since a flatter band nearby can outweigh that state.", "The rest of the states lies in shells that aren't named, such as most elements' outer s, or in no orbital, as between the atoms. Most metals' empty p shells aren't projected on, so their neighbours' counts and shares take in part of that weight.", "These states are calculated without spin–orbit coupling, which would split Se 4p and W 5d."], "caution": "The crystal's structure or ground state is in some doubt; see the notes after the results.", "values": {"filled_shells": {"W 5d": {"electrons_per_atom": 5.0, "centre_eV": -3.16, "lower_mark_eV": null, "upper_mark_eV": -0.9}, "Mo 4d": {"electrons_per_atom": 5.2, "centre_eV": -3.06, "lower_mark_eV": null, "upper_mark_eV": -0.9}, "Se 4p": {"electrons_per_atom": 4.2, "centre_eV": -3.65, "lower_mark_eV": -6.0, "upper_mark_eV": -1.5}}, "shares_within_0.3_eV_of_the_valence_band_top_percent": {"W 5d": 44, "Se 4p": 30, "Mo 4d": 19, "the rest": 7}, "shares_within_0.3_eV_of_the_conduction_band_bottom_percent": {"Mo 4d": 52, "Se 4p": 29, "W 5d": 13, "the rest": 7}, "shares_of_the_highest_filled_state_percent": {"W 5d": 38, "Se 4p": 28, "Mo 4d": 27, "the rest": 7}, "shares_of_the_lowest_empty_state_percent": {"Mo 4d": 37, "Se 4p": 35, "W 5d": 20, "the rest": 7}}, "structure": {"cell": {"a": 3.302, "c": 13.122}, "sites": [["W", "1a", 0, 0, 0], ["Mo", "1d", "1/3", "2/3", 0.5], ["Se", "2g", 0, 0, 0.3736], ["Se", "2h", "1/3", "2/3", 0.1269]], "relaxed_in": "r²SCAN+rVV10", "starting_structure": "a calculated one from the Alexandria database"}, "ground_state": {"method": "r²SCAN+rVV10", "program": "our DFT code", "energy_above_hull_meV_per_atom": 1, "magnetic_order": "none"}, "notes_on_the_results": {"notes": ["Part of W 5d lies far down, among the s bands, which pull its lower mark down to −8.2 eV, so that isn't given as a value.", "Part of Mo 4d lies far down, among the s bands, which pull its lower mark down to −7.6 eV, so that isn't given as a value.", "The remaining notes are on the crystal's structure and ground state.", "At its size, the gap in r²SCAN+rVV10 is typically 20 to 40% too narrow, by our tests, and can be under half the real one."]}, "run_times": {"this_property": ["Our DFT code, r²SCAN+rVV10 single point with density of states (6 atoms, 243 k-points, 1,805-point k-mesh for the density of states): 10 s on 16 vCPUs (AMD EPYC)."]}}